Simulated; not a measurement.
{"formula": "Li2SrHfCl8", "space_group": "P-1", "property": "orbital make-up of the electronic states", "method": {"name": "r²SCAN+rVV10, with Löwdin's projections of the states", "program": "our DFT code", "known_error": "In our tests on 61 crystals, our DFT code and VASP agreed within 0.05 eV on a centre and 1 point on a share nine times in ten, but another choice of orbitals often changes a share by 10 to 60% of itself, and typically moves a centre by 0.1 eV, or by 0.3 for an early metal's d and 0.7 for a metal's p."}, "notes": ["Our DFT code projects the states on free atoms' orbitals, made orthogonal by Löwdin's method, and our own script averages over energy, so counts and shares are approximate.", "A shell's centre is the mean energy of the middle 80% of its filled states, over all its element's atoms, and its marks are the means around their 10% and 90% points. Its count includes its share of the bonds, so a formally empty shell has one too.", "Energies are from the valence-band top, and states are counted down to −17 eV. A shell may have gaps between its marks, so its centre is a mean and needn't be a level. Weight in a distant band can pull a mark far out, and the centre too.", "The shares of the highest filled and the lowest empty state are means over any states that are degenerate with them. Those within 0.3 eV can differ, since a flatter band nearby can outweigh that state.", "The rest of the states lies in shells that aren't named, such as most elements' outer s, or in no orbital, as between the atoms. Most metals' empty p shells aren't projected on, so their neighbours' counts and shares take in part of that weight.", "The empty d shell of Sr is projected on for the shares, and not for the counts.", "The d shell of Sr is wide enough to take in part of the neighbours' states, so its weight in the filled states can be too high.", "These states are calculated without spin–orbit coupling, which would split Hf 5d.", "The remaining notes are on the crystal's structure and ground state.", "The gap of a halide in r²SCAN+rVV10 is typically 25 to 35% too narrow, by our tests."], "structure": {"cell": {"a": 6.265, "b": 6.482, "c": 8.243, "alpha": 69.81, "beta": 89.68, "gamma": 80.14}, "sites": [["Li", "2i", 0.4675, 0.347, 0.1855], ["Sr", "1a", 0, 0, 0], ["Hf", "1b", 0, 0, 0.5], ["Cl", "2i", 0.1306, 0.2206, 0.6529], ["Cl", "2i", 0.0973, 0.2607, 0.2172], ["Cl", "2i", 0.3558, 0.7666, 0.5371], ["Cl", "2i", 0.4194, 0.733, 0.0598]], "relaxed_in": "r²SCAN+rVV10", "starting_structure": "a calculated one from the Alexandria database"}, "values": {"filled_shells": {"Hf 5d": {"electrons_per_atom": 2.4, "centre_eV": null, "lower_mark_eV": null, "upper_mark_eV": -1.9}, "Cl 3p": {"electrons_per_atom": 5.6, "centre_eV": -1.49, "lower_mark_eV": -2.9, "upper_mark_eV": -0.4}}, "shares_within_0.3_eV_of_the_valence_band_top_percent": {"Cl 3p": 98, "Sr 4d": 1, "the rest": 1}, "shares_within_0.3_eV_of_the_conduction_band_bottom_percent": {"Hf 5d": 75, "Cl 3p": 15, "Sr 4d": 2, "the rest": 7}, "shares_of_the_highest_filled_state_percent": {"Cl 3p": 99, "the rest": 1}, "shares_of_the_lowest_empty_state_percent": {"Hf 5d": 72, "Cl 3p": 11, "Sr 4d": 6, "the rest": 11}}, "ground_state": {"method": "r²SCAN+rVV10", "program": "our DFT code", "energy_above_hull_meV_per_atom": 65, "magnetic_order": "none"}, "notes_on_the_results": {"notes": ["Part of Hf 5d lies far down, among the s bands, which pull its lower mark down to −13.8 eV, and can pull its centre too, which comes out at −3.83 eV, so neither is given as a value."]}, "run_times": {"this_property": ["Our DFT code, r²SCAN+rVV10 single point with density of states, 2 runs (12 atoms, 80 k-points, 630-point k-mesh for the density of states): 64 s to 1.7 min each on 16 vCPUs (Intel Xeon).", "Of these, the runs added for the analysis of the shells (methods run: r²SCAN+rVV10) used 27 vCPU-minutes.", "Of these, the runs added for the analysis of the band edges (methods run: r²SCAN+rVV10) used 17 vCPU-minutes.", "A calculation may also rest on runs that weren't added for it."]}}